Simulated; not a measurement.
{"formula": "LaPdAu2", "space_group": "Cmcm", "property": "optical response and colour of a metal", "method": {"name": "r²SCAN", "program": "dft", "known_error": "In our tests on 21 metals, its reflectance near 633 nm missed the measured one by 4 percentage points in the median, but by 19 to 28 in copper, TiN and AuAl₂, and in an earlier test by 38 in VN."}, "notes": ["The spectrum is that of independent particles, without local fields or spin–orbit coupling. The free electrons' damping isn't calculated, but taken as 0.1 eV. The transitions between bands are smeared by 0.1 eV, and their lifetimes, which would smooth peaks and dips, are left out.", "A reflectance is a flat surface's at normal incidence, and the colour is that of its mirror reflection in daylight. They and ε are means over polarisations. The film is free-standing and has that mean ε, and the sunlight is AM1.5G. The sphere is far smaller than the wavelength, and a value for a range is a mean over photon energy.", "r²SCAN puts the filled d bands of Au too high, so any transitions from them begin too low, in a true metal by some tenths of an eV. r²SCAN misplaces the f levels of La, so the transitions from or to them are unreliable.", "The lowest plasmon is taken as the first energy at which ε₁ rises through zero with an ε₂ under 2, or under 5 if that zero is sharp. The strongest peak of energy loss can lie far higher. Over 8 eV ε₁ often grazes zero, so the plasmon can be many eV wide, and another zero could have counted. Its energy hasn't been tested against measurement."], "values": {"unscreened_plasma_energy_of_free_electrons_eV": 3.83, "least_unscreened_plasma_energy_over_polarisations_eV": 2.93, "polarisation_of_plasmon_and_onset": "along c", "lowest_plasmon_eV": 9.97, "interband_onset_eV": null, "reflectance_percent": {"450 nm": 47, "550 nm": 46, "633 nm": 51, "650 nm": 51}, "permittivity_at_633_nm": {"ε1": 0.89, "ε2": 16}, "interband_ε2": {"0.5 eV": 45, "0.75 eV": 40, "1 eV": 34, "1.25 eV": 22, "1.5 eV": 18, "2 eV": 15, "3 eV": 12, "5 eV": 7.9}, "colour_CIELAB": {"L*": 75, "a*": 2, "b*": 1, "C*": 2}, "sunlight_absorbed_by_an_opaque_piece_percent": 45, "daylight_through_a_10_nm_film_percent": 30, "width_of_hyperbolic_range_eV": 0.0, "absorption_of_a_small_sphere_in_water_um2_per_um3": {"400 to 700 nm": 17, "700 to 1350 nm": 6.8}, "mean_interband_ε2_from_800_to_2500_nm": 31}, "structure": {"cell": {"a": 4.397, "b": 10.192, "c": 7.616}, "sites": [["La", "4c", 0, 0.0758, 0.25], ["Pd", "4c", 0, 0.784, 0.25], ["Au", "8f", 0, 0.3682, 0.0559]], "relaxed_in": "r²SCAN", "starting_structure": "a calculated one from the Alexandria database"}, "ground_state": {"method": "r²SCAN", "program": "dft", "energy_above_hull_meV_per_atom": 0, "magnetic_order": "none"}, "notes_on_the_results": {"notes": ["The free electrons' plasma energy is 3.83 eV (4.2 along a, 2.9 along b and 4.3 along c). The plasmon is given for light polarised along c, where the crystal conducts best. That polarisation's ε₁ first rises through zero at 2.26 eV, but with an ε₂ of 11 that is too damped to count as a plasmon. The lowest zero that is sharp, or has little loss, is the plasmon at 9.97 eV.", "For light polarised along c, the ε₂ of the transitions between bands is already over 1 at 0.3 eV, the lowest energy that is looked at, so no onset is given. A clear window, in which it stays under 1 just above the plasmon, is looked for only where the plasmon lies under 5 eV.", "At 633 nm, by axis, ε is 2.9 + 18i along a, 5.1 + 16i along b and −5.3 + 14i along c. Depending on the polarisation, it reflects 49% along a, 46% along b and 57% along c, a contrast of 11 points.", "The absorption of a small sphere of it in water has no strong, clear peak between 0.5 and 5 eV, but rises to 64 μm² per μm³ by 5 eV. The sphere's plasmon needs ε₁ near −3.5 and a small ε₂.", "From 1.53 eV to 3.54 eV, ε₁ is negative for one polarisation and positive for another, and that is the widest of several such stretches. But to count as hyperbolic it has to be larger in size than ε₂ in both, and no such range is 0.05 eV wide. Within that stretch it comes nearest at 1.90 eV, where ε is 2.8 + 17i along a, 5.8 + 16i along b and −5.5 + 15i along c."]}, "run_times": {"this_property": ["r²SCAN single point with independent-particle optics (8 atoms, 400 k-points, 200-point k-mesh for the optics, 153 bands, k·p interpolation between the k-points): 2.3 min on 4 vCPUs (AMD EPYC)."]}}